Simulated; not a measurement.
{"formula": "As2TeSe2", "space_group": "C2/m", "property": "point defect", "of": {"defect": "Mn on As's site", "site": ["As", "4i", 0.2952, 0, 0.8632]}, "method": {"name": "HSE06 supercell at one k-point, with the atoms held where r²SCAN+rVV10 left them after a search in PBEsol, and corrected for its size, with r²SCAN+rVV10's changes of energy in a larger supercell of 100 atoms at four k-points", "program": "VASP 6.6.1, with our DFT code for the band gap and the permittivities, our DFT code for the step to the valence-band top, and pydefect 0.10.1 for the correction", "known_error": "Twelve levels of V to Ni in five semiconductors, none an oxide or halide, lay 0.2 eV too near the valence band on average and up to 0.75; those tests had no larger supercell. Any check of this hybrid's levels against measurement, here or in the notes, used r²SCAN's step from the supercell's highest filled level to the valence-band top. None was repeated with the hybrid's own step, which is used here. That step is calculated in our DFT code, and is taken to be the same in VASP. The hybrid's difference from r²SCAN was taken in the first supercell, in which the perfect crystal differs by 0.17 Å (root mean square) from the crystal's own cell. It is assumed to hold for the unmoved crystal too, which wasn't tested, so the levels' places in the gap are less sure."}, "notes": ["Charges from +4 to −2 were calculated, in a supercell of 50 atoms whose images lie 9.5 Å apart. There, at one mean-value k-point, away from Γ, VASP relaxed 42 defect structures with PBEsol, and then, with r²SCAN+rVV10, the best at each charge that the defect held. A relaxation stops, often at its first step in the second functional, once it is predicted to gain under 4 meV more in the first or 8 meV in the second, and that gain is counted. One that runs out of steps may have up to 50 meV left. The size correction (after Kumagai and Oba) uses a static permittivity of 16 to 173 by axis. Of two sites it is on the one that is lowest at a charge of +4, by 0.49 eV in PBEsol. Its other charges were started only there, and on another site its levels may differ.", "Where Mn has a partly filled d or f shell, its levels are less sure, since its structures and spins come from semilocal functionals, and a hybrid too can misplace such a shell.", "Only the nearest neighbours are listed, so longer bonds may be left out.", "The remaining notes are on the crystal's structure and ground state.", "Without spin–orbit coupling, a narrow gap in r²SCAN+rVV10 of a compound of Sb, Te, Hg or Tl can be too wide as well as too narrow."], "values": {"host_band_gap_eV": 1.0, "stable_charges": [0, -1], "transition_levels": [{"charges": "0/-1", "above_valence_band_eV": 0.07, "below_conduction_band_eV": 0.92}]}, "structure": {"cell": {"a": 14.327, "b": 3.842, "c": 9.507, "beta": 94.86}, "sites": [["As", "4i", 0.1178, 0, 0.4333], ["As", "4i", 0.2952, 0, 0.8632], ["Te", "4i", 0.4738, 0, 0.7213], ["Se", "4i", 0.1373, 0, 0.9653], ["Se", "4i", 0.2662, 0, 0.3298]], "relaxed_in": "r²SCAN+rVV10", "starting_structure": "a calculated one, made by putting other elements into a structure from the Materials Project or the Crystallography Open Database and relaxing it with the learned potential PET-OMat"}, "ground_state": {"method": "r²SCAN+rVV10", "program": "our DFT code", "energy_above_hull_meV_per_atom": 2, "magnetic_order": "none"}, "notes_on_the_results": {"notes": ["VASP then ran HSE06 on six of the defect's structures and on the perfect cell, with the atoms held. Those are the states that were stable in r²SCAN or might become so, with any other spin that lay lowest in PBEsol but that neither of the two could hold, and the hybrid hasn't tested any other charge. The valence-band top is the perfect cell's highest level, moved by HSE06's own step from its k-point to the true top, and the gap of 1.0 eV is HSE06's by our DFT code. These values leave out spin–orbit coupling, which narrows the ground state's gap by 0.06 eV. The step from the perfect cell's highest filled level to the valence-band top is 0.20 eV, by two HSE06 runs in our DFT code on r²SCAN+rVV10's structures: the perfect supercell at its one k-point, and the crystal's own cell on a k-mesh. Having only one k-point shifts that level, usually downwards through the exact exchange, and counting the step from it cancels that error.", "With r²SCAN+rVV10, VASP also relaxed the states that the first supercell counted, and that come within 1 eV of being stable, in a larger supercell, of 100 atoms whose images lie 14.3 Å apart, and corrected them likewise. That changed their energies by +0.16 eV at +1, +0.15 eV at 0 and +0.16 eV at −1. Those relaxations had one k-point, and the energies are from a last single point on a shifted 2×2×2 mesh, which is four k-points. In the first supercell the perfect crystal's atoms relaxed by 0.17 Å (root mean square) from the structure that gives its band edges, and in the larger by only 0.01 Å. So the first move is taken to be an artefact of that cell's one k-point, and those changes include undoing it. The search for the defect's site and structures, and for the charges that it holds, was made in the first cell, so a lower site or state may have been missed, and the bond lengths that are given here are rough. HSE06 wasn't run in that cell, and its energies at those charges are given the same changes.", "As the Fermi level rises through the gap, the defect's charge goes from 0 to −1. (0/−1) lies 0.07 eV above the valence-band top and 0.92 eV below the conduction-band bottom. No positive state was found to be stable in the gap (though the crossing (+1/0) lies only 0.08 eV inside the valence band).", "At a charge of 0, with four unpaired electrons and 90% of the atoms' spin on one Mn, it has 5 Se at 2.46 to 2.69 Å and 1 Te at 2.72 Å, where As had 5 Se at 2.54 to 2.75 Å and 1 Te at 2.99 Å. At a charge of −1, with five unpaired electrons and 97% of the atoms' spin on one Mn, it has 5 Se at 2.61 to 2.70 Å and 1 Te at 2.98 Å, where As had 5 Se at 2.54 to 2.75 Å and 1 Te at 2.99 Å.", "In HSE06 some of the charge is in a band at a charge of +4, +2 and −2, so those are left out."]}, "run_times": {"this_property": ["Our DFT code, r²SCAN single point, 2 runs (10 atoms): 8 s (40 k-points) and 13 s (144 k-points) on 4 vCPUs (AMD EPYC).", "Our DFT code, r²SCAN single point with band energies (10 atoms, 108 k-points, bands at 158 k-points): 12 s on 16 vCPUs (AMD EPYC).", "Our DFT code, r²SCAN single point with band energies, 4 runs (10 atoms): from 11 s (108 k-points, bands at 11 k-points) to 17 s (80 k-points, bands at 4 k-points) on 4 vCPUs (AMD EPYC), summing to 56 s.", "Our DFT code, HSE06 single point with band energies (10 atoms, 60 k-points, bands at 8 k-points): 3.5 min on 16 vCPUs (AMD EPYC).", "Our DFT code, r²SCAN DFPT Γ-point phonons, permittivity and Born charges with their ground state (10 atoms, 108 k-points, further k-points of its own for the field's response): 2.0 min on 16 vCPUs (AMD EPYC).", "Our DFT code, r²SCAN DFPT Γ-point phonons with their ground state (10 atoms, 432 k-points): 2.4 min on 16 vCPUs (AMD EPYC).", "pydefect, finite-size charge corrections, 50 runs: 2 to 5 s each on 4 vCPUs, summing to 2.3 min.", "Our DFT code, HSE06 single point of the perfect supercell for the step to the valence-band top (50 atoms, 1 k-point): 30 s on 16 vCPUs (Intel Xeon).", "Our DFT code, HSE06 single point with band edges for the step to the valence-band top (10 atoms, 84 k-points): 10 s on 16 vCPUs (Intel Xeon).", "Its runs, timed or not, include those on the perfect crystal, and the semilocal search for the defect's structures."]}}